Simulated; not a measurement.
{"formula": "RhPdAl4", "space_group": "C2/m", "property": "orbital make-up of the electronic states", "method": {"name": "r²SCAN, with Löwdin's projections of the states", "program": "our DFT code", "known_error": "In our tests on 61 crystals, our DFT code and VASP agreed within 0.05 eV on a centre and 1 point on a share nine times in ten, but another choice of orbitals often changes a share by 10 to 60% of itself, and typically moves a centre by 0.1 eV, or by 0.3 for an early metal's d and 0.7 for a metal's p."}, "notes": ["Our DFT code projects the states on free atoms' orbitals, made orthogonal by Löwdin's method, and our own script averages over energy, so counts and shares are approximate.", "A shell's centre is the mean energy of the middle 80% of its filled states, over all its element's atoms, and its marks are the means around their 10% and 90% points. Its count includes its share of the bonds, so a formally empty shell has one too.", "Energies are from the Fermi level, and states are counted down to −12 eV, or −17 for Al 3p. A shell may have gaps between its marks, so its centre is a mean and needn't be a level. Weight in a distant band can pull a mark far out, and the centre too.", "Densities of states are of both spins, and are converged to about 5%, except beside narrow peaks and in dips. Those at the Fermi level are averaged over about 0.1 eV, so beside a steep edge they take in its tail.", "The rest of the states lies in shells that aren't named, such as most elements' outer s, or in no orbital, as between the atoms. Most metals' empty p shells aren't projected on, so their neighbours' counts and shares take in part of that weight."], "structure": {"cell": {"a": 8.893, "b": 3.067, "c": 6.821, "beta": 112.51}, "sites": [["Rh", "2a", 0, 0, 0], ["Pd", "2c", 0, 0, 0.5], ["Al", "4i", 0.3398, 0, 0.1649], ["Al", "4i", 0.3384, 0, 0.6742]], "relaxed_in": "r²SCAN", "starting_structure": "a calculated one from the Alexandria database"}, "values": {"filled_shells": {"Rh 4d": {"electrons_per_atom": 8.5, "centre_eV": -3.52, "lower_mark_eV": -5.7, "upper_mark_eV": -1.6}, "Pd 4d": {"electrons_per_atom": 9.3, "centre_eV": -4.59, "lower_mark_eV": -6.4, "upper_mark_eV": -2.8}, "Al 3p": {"electrons_per_atom": 2.2, "centre_eV": -4.67, "lower_mark_eV": -8.8, "upper_mark_eV": -1.2}}, "states_at_the_fermi_level_per_eV_per_atom": 0.16, "mean_states_per_eV_per_atom_in_ranges_from_the_fermi_level": {"−1.5 to 0 eV": 0.27, "−0.3 to 0 eV": 0.16, "0 to 0.3 eV": 0.18, "0 to 1.5 eV": 0.28}, "shares_at_the_fermi_level_percent": {"Al 3p": 49, "Rh 4d": 27, "Pd 4d": 9, "the rest": 15}, "states_at_the_fermi_level_per_eV_per_atom_of_its_element": {"Rh 4d": 0.26, "Pd 4d": 0.089, "Al 3p": 0.12}}, "ground_state": {"method": "r²SCAN", "program": "our DFT code", "energy_above_hull_meV_per_atom": 73, "magnetic_order": "none"}, "notes_on_the_results": {"notes": ["Within 1.5 eV of the Fermi level the density of states, per eV and atom and averaged over about 0.1 eV, is highest (0.46) at the upper end of that range. Within 1.5 eV of the Fermi level it is lowest (0.16) at −0.05 eV."]}, "run_times": {"this_property": ["Our DFT code, r²SCAN single point with density of states (6 atoms, 12×12×12 k-mesh, 23×23×23 k-mesh for the density of states): 41 s on 16 vCPUs (AMD EPYC)."]}}